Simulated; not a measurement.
{"formula": "Na3LiU3Se8", "space_group": "R-3m", "property": "effective masses", "method": {"name": "r²SCAN+rVV10 without spin–orbit coupling or phonons, as the bare bands' conductivity masses, averaged over each edge's carriers at 300 K", "program": "The DFT code and BoltzTraP2 26.3.1"}, "notes": ["A carrier's mass is the harmonic mean over directions.", "The distance to the next band is the least at one k-point, among the states within 0.1 eV of the edge.", "Spin–orbit coupling splits a degenerate valence top, and can make the holes' density-of-states mass lighter.", "The moments are held in their order, which a real crystal may have lost at 300 K. Another order, even of nearly the same energy, can halve or double a heavy mass.", "Values are capped at 50 mₑ. A heavier mass is only rough, and the interpolation's noise can make it far too light.", "In reality an actinide's 5f bands are much changed by spin–orbit coupling and by correlation, which are left out, so the figures for any edge that is made of them are only a rough guide.", "The remaining notes are on the crystal's structure and ground state.", "A partly filled 5f shell has several states in r²SCAN, and a calculation can end in one that is up to 0.1 eV per atom above the lowest, with another gap and another ranking of the magnetic orders.", "The ground state's moments on uranium are the spins alone, without the orbital moments that spin–orbit coupling brings. The real moments on uranium, and their order, may be quite different, or they may vanish.", "r²SCAN puts the filled 5f levels of uranium too high and the empty ones too low, so the real gap may be much wider than r²SCAN's.", "r²SCAN+rVV10 can choose the wrong magnetic order, or give one to a crystal that really has none."], "caution": "Some of these results are doubtful; see the notes after them.", "values": {"electron_mass_mₑ": 6.4, "electron_masses_by_direction_mₑ": {"in the ab plane": 4.3, "along c": "over 50"}, "electron_density_of_states_mass_mₑ": 8.9, "effective_density_of_conduction_states_at_300_K_per_cm3": 6.6e+20, "distance_to_the_next_conduction_band_of_its_spin_eV": 0.0, "hole_mass_mₑ": 4.0, "hole_masses_by_direction_mₑ": {"in the ab plane": 2.7, "along c": "over 50"}, "hole_density_of_states_mass_mₑ": 5.9, "effective_density_of_valence_states_at_300_K_per_cm3": 3.6e+20, "distance_to_the_next_valence_band_of_its_spin_eV": 0.0}, "structure": {"cell": {"a": 8.238, "c": 20.328}, "sites": [["Na", "9d", 0.5, 0, 0.5], ["Li", "3a", 0, 0, 0], ["U", "9e", 0.5, 0, 0], ["Se", "6c", 0, 0, 0.2529], ["Se", "18h", 0.1626, 0.8374, 0.5912]], "relaxed_in": "r²SCAN+rVV10", "starting_structure": "a calculated one from the Alexandria database"}, "ground_state": {"method": "r²SCAN+rVV10", "program": "dft", "energy_above_hull_meV_per_atom": 36, "magnetic_order": "antiferromagnetic", "kind_of_order_is_decided_in_this_method": false}, "notes_on_the_results": {"notes": ["Electrons: 4.27 mₑ in the ab plane and 1500 along c, with a harmonic mean of 6.39. Their density-of-states mass, with all bands and valleys, is 8.86 mₑ. At the edge's own wavevector, the next band of its spin lies 0.08 eV higher. Among the states within 0.1 eV of the edge, that vertical distance falls to zero.", "Holes: 2.66 mₑ in the ab plane and 2500 along c, with a harmonic mean of 3.98. Their density-of-states mass, with all bands and valleys, is 5.94 mₑ. Two bands of one spin meet at the edge, to within 5 meV.", "The gap of these bands, 0.52 eV, is well under HSE06's, 2.20, so their edges may be other states than the real ones, or have other shapes.", "The magnetic cell is twice as large as the crystal's primitive cell. That folds the bands, so the next band can be the same one, brought from another wavevector.", "The remaining notes are on the crystal's structure and ground state.", "The magnetic order is undecided, since the lowest states are too close to rank with confidence.", "The ground state's band edges weren't searched for again with spin–orbit coupling, so its gap with that may be too wide."], "on_the_method": {"known_error": "We have no test on magnets or on bands as narrow as its electrons' and holes', whose masses depend strongly on the functional, and whose real carriers often hop as small polarons."}}, "run_times": {"this_property": ["r²SCAN+rVV10 single point with band energies, 6 runs (30 atoms, 50 k-points, spin-polarised): from 19 s (bands at 10 k-points) to 7.3 min (bands at 320 k-points) on 16 vCPUs, summing to 20 min.", "BoltzTraP2, band interpolation and Boltzmann transport (30 atoms, 22 bands, 310 irreducible k-points): 5 s on 4 vCPUs (AMD EPYC).", "Together these used 5.3 vCPU-hours."]}}